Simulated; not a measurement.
{"formula": "YHfCu2Ga2", "space_group": "P-6m2", "property": "Bader charges", "method": {"name": "r²SCAN, with Bader's analysis of the density", "program": "our DFT code", "known_error": "In our tests on over 100 crystals, our DFT code's and VASP's mean charges of an element differed by 0.01 e in the median, and by about 0.3 e at most, in perchlorates, where our DFT code's match a calculation with all the electrons."}, "notes": ["A Bader charge is not an oxidation state: in a salt it's usually smaller, and in an alloy it also counts how the atoms share the space.", "Our own script averages the atoms' charges, and gives any maximum of the density on a bond between two like atoms of a non-metal or metalloid to those atoms.", "Electrons between the atoms, as in an electride, count as an atom's unless the density has a maximum there.", "The values leave out spin–orbit coupling."], "caution": "The crystal's structure or ground state is in some doubt; see the notes after the results.", "values": {"mean_charges_e": {"Y": 1.69, "Hf": 1.52, "Cu": -0.83, "Ga": -0.77}, "mean_basin_volumes_Å3": {"Y": 16.4, "Hf": 14.4, "Cu": 17.5, "Ga": 20.1}}, "structure": {"cell": {"a": 4.223, "c": 6.866}, "sites": [["Y", "1a", 0, 0, 0], ["Hf", "1b", 0, 0, 0.5], ["Cu", "2h", "1/3", "2/3", 0.3031], ["Ga", "2i", "2/3", "1/3", 0.2747]], "relaxed_in": "r²SCAN", "starting_structure": "a calculated one from the Open Quantum Materials Database"}, "ground_state": {"method": "r²SCAN", "program": "our DFT code", "energy_above_hull_meV_per_atom": 6, "magnetic_order": "ferromagnetic"}, "notes_on_the_results": {"notes": ["The remaining notes are on the crystal's structure and ground state.", "DFT often gives a metal weak moments that the real one lacks, so this one's may not be real."]}, "run_times": {"this_property": ["Our DFT code, r²SCAN single point with Bader charges (6 atoms, 1,008 k-points, spin-polarised): 70 s on 4 vCPUs (AMD EPYC)."]}}